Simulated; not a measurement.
{"formula": "MgVAsO6", "space_group": "P-31c", "property": "effective masses", "method": {"name": "r²SCAN without spin–orbit coupling or phonons, as the bare bands' conductivity masses, averaged over each edge's carriers at 300 K", "program": "The DFT code and BoltzTraP2 26.3.1", "known_error": "In our tests against HSE06 with spin–orbit coupling, r²SCAN's mean masses were 8% off for the electrons of 12 semiconductors and 13% off for the holes of nine, which were mostly too light."}, "notes": ["A carrier's mass is the harmonic mean over directions.", "The distance to the next band is the least at one k-point, among the states within 0.1 eV of the edge.", "Coordinates of k are in the reciprocal axes of the conventional cell.", "The remaining notes are on the crystal's structure and ground state.", "The gap in r²SCAN is typically 20 to 30% too narrow, by our tests."], "values": {"electron_mass_mₑ": 1.2, "electron_masses_by_direction_mₑ": {"in the ab plane": 0.85, "along c": 15}, "electron_density_of_states_mass_mₑ": 1.9, "effective_density_of_conduction_states_at_300_K_per_cm3": 6.4e+19, "conduction_bottom_at": "Γ", "distance_to_the_next_conduction_band_eV": 0.0, "hole_mass_mₑ": 2.4, "hole_masses_by_direction_mₑ": {"in the ab plane": 5.3, "along c": 1.2}, "hole_density_of_states_mass_mₑ": 8.9, "effective_density_of_valence_states_at_300_K_per_cm3": 6.6e+20, "valence_top_at": "near k = (0.25, 0, 0)", "distance_to_the_next_valence_band_eV": 0.01}, "structure": {"cell": {"a": 4.832, "c": 9.005}, "sites": [["Mg", "2b", 0, 0, 0], ["V", "2c", "1/3", "2/3", 0.25], ["As", "2d", "2/3", "1/3", 0.25], ["O", "12i", 0.0072, 0.3657, 0.6378]], "relaxed_in": "r²SCAN", "starting_structure": "a calculated one from the Alexandria database"}, "ground_state": {"method": "r²SCAN", "program": "dft", "energy_above_hull_meV_per_atom": 82, "magnetic_order": "none"}, "run_times": {"this_property": ["r²SCAN single point with band energies, 2 runs (18 atoms, 75 k-points): 8 s (bands at 1 k-point) and 15 s (bands at 50 k-points) on 4 vCPUs (AMD EPYC).", "r²SCAN single point with band energies, 4 runs (18 atoms, 75 k-points): from 12 s (bands at 251 k-points) to 18 s (bands at 320 k-points) on 16 vCPUs (AMD EPYC), summing to 59 s.", "BoltzTraP2, band interpolation and Boltzmann transport (18 atoms, 7 bands, 545 irreducible k-points): 8 s on 4 vCPUs (AMD EPYC).", "Together these used 18 vCPU-minutes."]}}